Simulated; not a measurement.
{"material": "amorphous SiO₂/largely crystalline HfO₂ with an oxide layer of 50% Al and 50% Tc", "family": "dipole layers between amorphous silica and largely crystalline hafnia", "design": {"dopant": "Tc", "codopant": "Al", "share": 50}, "added_cations_1e14_per_cm2": {"Al": 3.63, "Tc": 3.63}, "method": "Learned potentials made this structure. NEP89 quenched the two films, and PET-MAD relaxed them, and then, with every mass set to 25 u, melted the middle of the stack at 5000 K, held it at 3200 K for 4.5 ps, cooled it to 1400 K in 9 ps and then to 100 K, and relaxed it. r²SCAN at 500 eV (PAW, Γ point, dipole correction) then relaxed it for up to 12 steps, towards 0.12 eV/Å. Atoms tagged 0 stayed where the potentials put them, and those tagged 2 moved as one body. The undoped stacks' and crystalline oxides' values were calculated beforehand in the DFT code, with the same PAW files. A threshold shift is the vacuum step of a blank, which is the same stack with a layer of HfO₂, less this stack's. In trials with Tc alone, no chain of bonds joined the silica to the hafnia in 8 of 11 cells. The shift of such a cell is that of two separate faces with the oxide between them, and not of a bonded gate stack.", "check_against_measurements": "This method missed its check: for six elements, differences between mean shifts were 0.32 V off, where 0.25 was allowed and predicting no change gives 0.44. That supports a large change's direction, and not its size. The other quantities are unchecked. Measured with Al alone, in other stacks: +40 mV for each 10¹⁴/cm² (Suarez-Segovia et al., IEEE Electron Device Letters), and +0.12 V for 0.56 nm of its oxide (Zheng et al., IEEE Transactions on Electron Devices, 2022). No measured shift was compared for Tc.", "limits": "There is no silicon channel, gate metal or fixed charge, and the layer was put at the interface by hand. The potentials have no explicit long-range electrostatics. PET-MAD's energies favour large dipoles more than r²SCAN's do, so it probably exaggerates differences between layers. The slab's free faces can set its gap. The melt's height is fixed by an assumed volume for each oxide, which the added thickness mostly repeats.", "note": "This is one small glass. Its step scatters from glass to glass by 0.6 to 1.2 V, depending on the layer, so only the mean of many is a prediction. A state's shares are as the DFT code divides it among the atoms, and another division would give other shares.", "zero_of_the_shifts": "The blank only adds HfO₂ to HfO₂, which should shift nothing, yet its vacuum step lies 0.26 ± 0.05 V from that of the stack with no layer, for an unknown cause. So the zero of these shifts is unsure by about that much, and those from the blank were mostly more negative than the measured ones.", "left_out_of_the_mean_because": "the gap was under 0.2 eV", "r2SCAN": {"vacuum_step_hafnia_less_silica_eV": -1.116, "slab_gap_eV": 0.056, "highest_filled_state_shares": {"O": 0.92, "Si": 0.01, "Hf": 0.02, "Tc": 0.03, "Al": 0.01}, "lowest_empty_state_shares": {"O": 0.52, "Si": 0.02, "Hf": 0.0, "Tc": 0.45, "Al": 0.0}, "threshold_shift_V": -0.78, "largest_force_left_eV_per_angstrom": 0.282, "dopants": {"Al": {"effective_coordination_number": 4.33, "oxygen_bond_angstrom": 1.797, "share_of_its_oxygens_on_Si": 0.38, "share_of_its_oxygens_on_Hf": 0.5}, "Tc": {"effective_coordination_number": 4.03, "oxygen_bond_angstrom": 1.747, "share_of_its_oxygens_on_Si": 0.18, "share_of_its_oxygens_on_Hf": 0.35}}, "Si_O_Si_bridges": 43, "oxygens_on_one_Si": 10, "O_O_bonds": 0}, "structure_from_the_learned_potentials": {"cell_angstrom": [10.5, 10.5, 31.0], "elements": "O O O O Si Si O Si Si Si Si O O Si O O O O Si O O O Si O O O Si Si O Si Si Si Si O O O O Si O O O Si O Si O O O O Si O O O O O O Si Si O Si O O O O O Si O O O O Si O O Hf O O O O O O O O O O O O O O Hf O Hf O Hf O O Hf O O O O O Hf Hf O Hf O O O O O Hf O Hf Hf Hf O Hf O Hf O Hf O O O O O O Hf Hf Hf O Hf O O O Hf Hf Hf O O O O Hf Hf O O O O Tc O O Tc O O O O O Tc O O O Al Al O O O Al O O O Al Tc O", "tags": "1110011010111111010010010010010001010111011110111000001101001110101001011121111211222112221122121211212122222221122212121212111222121121211211121111111111111111111111111111", "positions_angstrom": [[1.218, 2.942, 10.656], [5.41, 5.501, 19.058], [2.687, 6.766, 13.535], [1.158, 9.436, 7.566], [10.282, 9.322, 8.373], [10.064, 9.126, 16.001], [5.729, 6.496, 16.648], [3.871, 9.848, 6.881], [0.325, 2.064, 11.708], [7.702, 5.45, 6.832], [3.964, 0.176, 9.79], [3.823, 4.469, 12.767], [1.689, 5.38, 11.458], [2.347, 0.101, 12.414], [5.7, 5.708, 13.885], [9.615, 2.945, 12.378], [6.388, 6.367, 6.633], [3.987, 6.674, 11.157], [8.786, 3.986, 9.225], [4.925, 8.612, 6.711], [10.209, 4.675, 9.613], [4.45, 1.598, 9.202], [5.206, 7.167, 7.394], [7.791, 10.014, 10.669], [5.641, 7.363, 8.959], [8.546, 9.056, 5.793], [6.93, 5.822, 12.776], [4.771, 2.083, 7.689], [7.656, 3.997, 6.098], [1.228, 4.504, 10.175], [1.164, 9.407, 5.955], [3.706, 4.853, 8.289], [9.131, 0.048, 6.196], [4.868, 4.926, 9.436], [3.899, 6.18, 7.353], [7.911, 3.634, 10.47], [9.299, 10.493, 7.825], [8.046, 3.073, 11.958], [9.352, 9.11, 12.39], [8.89, 8.931, 14.857], [9.624, 7.906, 7.912], [9.375, 9.918, 11.038], [7.426, 4.257, 12.89], [6.6, 0.234, 11.485], [5.304, 10.277, 10.615], [0.422, 7.996, 5.547], [2.747, 0.262, 10.827], [6.492, 6.127, 11.244], [5.268, 6.318, 10.203], [3.931, 3.467, 7.457], [6.352, 2.299, 7.557], [4.395, 0.877, 6.646], [0.125, 0.099, 5.489], [2.744, 9.601, 5.696], [1.338, 1.36, 12.739], [5.1, 0.583, 13.939], [9.46, 7.758, 6.276], [3.649, 0.309, 13.343], [7.792, 2.586, 6.903], [8.871, 6.288, 6.056], [7.859, 7.021, 13.245], [7.116, 1.758, 11.832], [9.702, 7.957, 17.037], [8.246, 1.367, 5.914], [9.135, 7.997, 13.551], [8.867, 2.793, 8.114], [9.957, 0.921, 10.974], [2.251, 5.004, 8.988], [7.91, 5.144, 8.438], [3.024, 5.896, 12.254], [3.472, 9.816, 8.469], [10.323, 9.188, 9.953], [1.758, 2.446, 20.316], [0.653, 7.951, 19.668], [1.422, 9.495, 25.508], [5.71, 0.382, 19.444], [5.973, 7.777, 19.684], [0.223, 5.695, 18.476], [5.529, 2.718, 21.083], [6.664, 5.996, 25.511], [3.073, 6.078, 21.808], [2.858, 4.277, 19.932], [1.736, 7.744, 23.691], [9.48, 9.5, 25.458], [9.476, 6.004, 25.466], [0.669, 0.725, 19.964], [0.447, 2.459, 21.864], [5.517, 0.747, 25.08], [4.267, 4.254, 23.498], [8.109, 6.0, 23.989], [3.131, 9.424, 21.83], [4.518, 7.809, 21.409], [4.266, 0.747, 23.493], [6.992, 4.249, 23.695], [7.159, 9.549, 20.01], [6.991, 0.748, 23.695], [5.645, 5.954, 21.599], [4.222, 6.007, 25.456], [5.69, 9.542, 21.544], [8.36, 6.016, 21.884], [5.521, 4.248, 25.083], [4.689, 0.906, 21.245], [6.991, 7.748, 23.698], [4.364, 4.274, 21.373], [1.74, 0.747, 23.691], [9.519, 0.748, 23.505], [9.478, 2.498, 25.46], [6.665, 9.498, 25.511], [1.737, 4.251, 23.686], [2.854, 9.496, 23.975], [4.224, 9.499, 25.448], [9.72, 0.776, 21.396], [1.897, 9.593, 20.205], [0.274, 0.746, 25.086], [9.518, 4.251, 23.506], [5.516, 7.748, 25.084], [0.381, 5.946, 21.334], [0.275, 4.247, 25.087], [8.385, 9.421, 21.763], [0.272, 7.745, 25.089], [3.246, 6.318, 17.702], [1.421, 5.993, 25.509], [0.436, 9.454, 21.682], [1.421, 2.5, 25.502], [3.133, 0.83, 20.001], [3.135, 2.562, 21.891], [7.125, 6.064, 20.223], [2.857, 5.998, 23.978], [8.107, 9.498, 23.987], [4.224, 2.499, 25.447], [9.569, 4.075, 21.409], [6.665, 2.498, 25.507], [8.601, 0.527, 19.691], [3.178, 7.738, 19.869], [8.109, 2.498, 23.986], [9.836, 7.758, 21.451], [2.856, 2.5, 23.973], [5.335, 0.072, 15.421], [8.419, 2.465, 21.856], [9.519, 7.745, 23.505], [8.6, 7.549, 19.726], [1.859, 6.07, 19.972], [5.744, 0.028, 17.365], [4.266, 7.747, 23.495], [3.758, 4.302, 15.446], [4.73, 8.682, 17.669], [9.199, 2.57, 17.734], [7.91, 3.16, 16.298], [1.622, 2.344, 18.028], [10.435, 7.09, 13.616], [4.879, 4.07, 14.266], [8.533, 4.703, 16.929], [4.092, 1.398, 17.363], [6.356, 3.725, 15.623], [1.72, 9.184, 12.654], [7.182, 1.569, 17.026], [4.82, 6.91, 17.983], [0.164, 3.597, 19.758], [9.904, 0.054, 16.787], [1.03, 8.874, 15.348], [9.645, 4.207, 18.431], [1.426, 7.965, 13.872], [2.072, 9.976, 17.951], [8.775, 2.722, 14.957], [5.145, 2.285, 13.848], [9.976, 7.278, 18.502], [6.197, 10.328, 13.01], [8.352, 4.581, 19.683], [1.999, 1.046, 15.623], [8.725, 0.741, 17.884], [2.396, 1.026, 17.237], [7.454, 9.709, 17.924]]}, "structure_after_r2SCAN": {"cell_angstrom": [10.5, 10.5, 31.0], "elements": "O O O O Si Si O Si Si Si Si O O Si O O O O Si O O O Si O O O Si Si O Si Si Si Si O O O O Si O O O Si O Si O O O O Si O O O O O O Si Si O Si O O O O O Si O O O O Si O O Hf O O O O O O O O O O O O O O Hf O Hf O Hf O O Hf O O O O O Hf Hf O Hf O O O O O Hf O Hf Hf Hf O Hf O Hf O Hf O O O O O O Hf Hf Hf O Hf O O O Hf Hf Hf O O O O Hf Hf O O O O Tc O O Tc O O O O O Tc O O O Al Al O O O Al O O O Al Tc O", "tags": "1110011010111111010010010010010001010111011110111000001101001110101001011121111211222112221122121211212122222221122212121212111222121121211211121111111111111111111111111111", "positions_angstrom": [[1.244, 2.916, 10.631], [6.03, 5.493, 18.53], [2.722, 6.706, 13.554], [1.158, 9.436, 7.566], [10.282, 9.322, 8.373], [10.053, 8.982, 16.084], [5.698, 6.691, 16.252], [3.871, 9.848, 6.881], [0.364, 2.04, 11.694], [7.702, 5.45, 6.832], [3.982, 0.168, 9.784], [3.858, 4.427, 12.783], [1.715, 5.329, 11.468], [2.393, 0.095, 12.434], [5.763, 5.636, 13.865], [9.663, 2.928, 12.371], [6.388, 6.367, 6.633], [4.023, 6.636, 11.185], [8.786, 3.986, 9.225], [4.925, 8.612, 6.711], [10.209, 4.662, 9.64], [4.45, 1.598, 9.202], [5.206, 7.167, 7.394], [7.812, 9.991, 10.675], [5.641, 7.363, 8.959], [8.546, 9.056, 5.793], [6.999, 5.777, 12.738], [4.771, 2.083, 7.689], [7.656, 3.997, 6.098], [1.237, 4.482, 10.163], [1.164, 9.407, 5.955], [3.706, 4.853, 8.289], [9.131, 0.048, 6.196], [4.869, 4.914, 9.438], [3.899, 6.18, 7.353], [7.927, 3.595, 10.471], [9.299, 10.493, 7.825], [8.096, 3.026, 11.95], [9.363, 9.146, 12.435], [8.914, 8.804, 14.9], [9.624, 7.906, 7.912], [9.392, 9.899, 11.045], [7.463, 4.209, 12.886], [6.624, 0.206, 11.495], [5.329, 10.284, 10.615], [0.422, 7.996, 5.547], [2.78, 0.213, 10.846], [6.514, 6.077, 11.227], [5.288, 6.302, 10.189], [3.931, 3.467, 7.457], [6.352, 2.299, 7.557], [4.395, 0.877, 6.646], [0.125, 0.099, 5.489], [2.744, 9.601, 5.696], [1.382, 1.353, 12.73], [5.148, 0.5, 13.981], [9.46, 7.758, 6.276], [3.698, 0.357, 13.354], [7.792, 2.586, 6.903], [8.871, 6.288, 6.056], [7.917, 6.968, 13.211], [7.157, 1.72, 11.872], [9.694, 7.791, 17.099], [8.246, 1.367, 5.914], [9.176, 7.97, 13.541], [8.867, 2.793, 8.114], [9.987, 0.898, 10.978], [2.251, 5.004, 8.988], [7.91, 5.144, 8.438], [3.029, 5.878, 12.246], [3.472, 9.816, 8.469], [10.331, 9.17, 9.959], [1.738, 2.274, 20.409], [0.616, 7.81, 19.79], [1.399, 9.323, 25.621], [5.708, 0.262, 19.538], [5.945, 7.652, 19.748], [0.25, 5.577, 18.554], [5.495, 2.511, 21.222], [6.641, 5.825, 25.624], [3.044, 5.896, 21.937], [2.891, 4.117, 20.029], [1.713, 7.572, 23.804], [9.456, 9.328, 25.571], [9.453, 5.832, 25.578], [0.64, 0.568, 20.078], [0.418, 2.305, 21.954], [5.494, 0.575, 25.192], [4.244, 4.082, 23.611], [8.086, 5.828, 24.102], [3.134, 9.29, 21.935], [4.481, 7.636, 21.479], [4.243, 0.575, 23.606], [6.969, 4.077, 23.808], [7.13, 9.41, 20.107], [6.968, 0.576, 23.808], [5.552, 5.706, 21.416], [4.199, 5.835, 25.569], [5.668, 9.369, 21.63], [8.312, 5.865, 21.972], [5.498, 4.077, 25.195], [4.636, 0.708, 21.362], [6.968, 7.577, 23.81], [4.317, 4.039, 21.535], [1.717, 0.575, 23.804], [9.496, 0.576, 23.618], [9.455, 2.326, 25.572], [6.642, 9.327, 25.624], [1.714, 4.079, 23.798], [2.831, 9.324, 24.088], [4.2, 9.328, 25.561], [9.693, 0.623, 21.512], [1.87, 9.428, 20.334], [0.251, 0.574, 25.199], [9.495, 4.079, 23.619], [5.493, 7.576, 25.196], [0.349, 5.8, 21.46], [0.252, 4.075, 25.199], [8.352, 9.256, 21.855], [0.249, 7.574, 25.202], [3.522, 6.203, 17.776], [1.398, 5.821, 25.622], [0.421, 9.296, 21.816], [1.398, 2.328, 25.615], [3.112, 0.655, 20.073], [3.085, 2.35, 21.998], [7.168, 5.932, 20.233], [2.834, 5.826, 24.09], [8.084, 9.327, 24.1], [4.201, 2.327, 25.56], [9.55, 3.923, 21.52], [6.642, 2.326, 25.619], [8.589, 0.384, 19.792], [3.096, 7.583, 20.017], [8.086, 2.326, 24.098], [9.803, 7.617, 21.564], [2.833, 2.328, 24.086], [5.37, 0.065, 15.47], [8.398, 2.31, 21.954], [9.496, 7.573, 23.618], [8.6, 7.417, 19.785], [1.845, 5.899, 20.133], [5.74, -0.048, 17.472], [4.243, 7.575, 23.608], [3.863, 4.192, 15.424], [4.792, 8.654, 17.694], [9.197, 2.437, 17.839], [7.974, 3.052, 16.349], [1.58, 2.172, 18.126], [10.486, 7.073, 13.527], [4.946, 4.015, 14.205], [8.711, 4.544, 16.934], [4.057, 1.246, 17.471], [6.468, 3.695, 15.618], [1.798, 9.18, 12.759], [7.219, 1.497, 17.052], [5.077, 6.862, 17.785], [0.209, 3.502, 19.87], [9.88, -0.1, 16.872], [1.021, 8.717, 15.428], [9.702, 4.075, 18.529], [1.463, 7.917, 13.915], [2.037, 9.796, 18.048], [8.854, 2.551, 15.036], [5.206, 2.264, 13.872], [9.993, 7.154, 18.594], [6.231, 10.278, 13.021], [8.408, 4.438, 19.756], [1.982, 0.875, 15.726], [8.712, 0.595, 17.99], [2.362, 0.85, 17.347], [7.456, 9.623, 17.998]]}, "run_times": ["melt and quench of 2 cells with the learned potential PET-MAD, 64 runs (172 atoms): 3,551 to 6,414 s each on 4 vCPUs (AMD EPYC, Intel Xeon).", "r²SCAN relaxation, 128 runs (172 atoms): 168 to 1,793 s each on 16 vCPUs (AMD EPYC, Intel Xeon).", "HSE06 single point, 2 runs (172 atoms): 1,101 to 1,253 s each on 16 vCPUs (AMD EPYC, Intel Xeon)."]}